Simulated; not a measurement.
{"material": "amorphous Sb₄₄Te₅₆", "family": "selector and phase-change alloys", "design": {"base": "Te", "second": "Sb", "second_percent": 44, "third": null, "third_percent": 0, "fourth": null, "fourth_percent": 0}, "nominal_atomic_percent": {"Sb": 44.0, "Te": 56.0}, "method": "One cell of this glass, which learned potentials quenched from the melt and DFT then relaxed. One cell's values scatter about the glass's. The melts were cooled under a load, which was chosen to bring six trial glasses near their measured densities. So fast a quench leaves more disorder than a real glass has, and the composition may really crystallise or unmix. The cells were relaxed in r²SCAN+rVV10 at one k-point, without spin, first by VASP and then more tightly by our DFT code, which moved this cell's atoms by up to 1.52 Å. The density, the neighbours, the spectrum and HSE06's levels are our DFT code's, of the cells as it left them. The moduli, the formation energy and any dielectric constant are VASP's, of the cells as VASP had left them. A cell counts as relaxed if no force is over 0.15 eV/Å. A learned potential proposes how the ions follow a strain or a field, and directions in which it slides are pinned. That can leave one cell's modulus a fifth too high. The moduli are Voigt's averages, an upper bound. Neighbours are counted within 0.4 Å of the sum of their covalent radii but not across four-membered rings, and their means are over the atoms. The mean bond length averages each kind of bond's median. The formation energy is from the elements' crystals and molecules, whose runs had their own cutoff and k-meshes, with no correction. The electrons' responses are plain r²SCAN's. The spectrum is our DFT code's, of independent electrons on a 2×2×2 mesh, with the empty bands raised by HSE06's shift. Tauc's line is fitted where α is 100,000 to 400,000 per cm. The index is at 1550 nm, from that spectrum alone. The index leaves out the defects' absorption, below the Tauc gap or under 0.25 eV in r²SCAN. A nearly gapless cell's index can be a fifth from the others'. In plain r²SCAN this cell's gap is 0.55 eV at Γ, but 0.33 eV on the spectrum's mesh, so a gap at Γ overstates its band gap.", "check_against_measurements": {"summary": "Against measurements on chalcogenide films and glasses, this method's mean error, and its root-mean-square error in a change, were: density 3% low and 4% (32 cases, and 1 with no value); Young's modulus 14% low and 20% (32 cases); index 7% high and 11% (18 cases); dielectric constant κ 4% high and 24% (8 cases, and 2 with no value); Tauc gap 22% low and 29% (27 cases). Over amorphous materials of all sorts, they were 1% high and 2% for 50 bond lengths, and 1% high and 13% for 53 coordination numbers. Between like materials the Tauc gap did no better than predicting no change. There were too few cases to judge dielectric constant κ. No formation energy or thermal conductivity was compared. The check didn't have our DFT code's relaxation, spectra and levels, so the errors with those are untested.", "properties": {"density": {"bar": "met", "least_change_taken_as_resolved": "10%"}, "Young's modulus": {"bar": "missed, with an error in a change of 20%, against a bar of 13% and 44% for predicting no change", "least_change_taken_as_resolved": "22%"}, "refractive index": {"bar": "missed, with an error in a change of 11%, against a bar of 3.5% and 22% for predicting no change", "least_change_taken_as_resolved": "13%"}, "mean bond length": {"bar": "missed, with an error in a change of 2.7% among films, against a bar of 2% and 22% for predicting no change", "least_change_taken_as_resolved": "4%"}, "mean coordination number": {"bar": "missed, with an error in a change of 13% (15% among films), against a bar of 10% and 69% for predicting no change", "least_change_taken_as_resolved": "17%"}}, "failed": {"Tauc gap, between like materials": "an error in a change of 29%, against a bar of 9% and 24% for predicting no change"}}, "atoms_in_the_cell": {"Sb": 44, "Te": 56}, "density_g_per_cm3": 5.882, "youngs_modulus_gpa": null, "mean_coordination": 2.6, "mean_bond_length_angstrom": 2.892, "formation_energy_ev_per_atom": 0.035, "refractive_index": 5.56, "tauc_gap_ev": null, "bulk_modulus_gpa": null, "shear_modulus_gpa": null, "hse06_gap_between_levels_at_gamma_ev": 0.77, "failures": ["It gave no response to a field. As VASP had left it, its gap in r²SCAN is under 0.25 eV, which is too narrow for a finite field."], "structure_from_the_learned_potential": {"cubic_cell_side_angstrom": 15.03, "positions_angstrom": {"Sb": [[6.94, 1.589, 9.598], [6.39, 2.754, 6.593], [10.639, 14.311, 11.003], [7.986, 2.058, 2.877], [12.463, 1.835, 3.529], [4.692, 7.625, 13.871], [8.912, 12.06, 7.766], [10.039, 3.606, 6.318], [7.373, 14.347, 11.861], [12.033, 7.059, 11.59], [14.682, 10.048, 6.534], [10.124, 5.656, 13.338], [1.277, 6.403, 4.255], [3.328, 2.03, 8.377], [4.579, 11.575, 12.633], [13.216, 12.47, 3.657], [0.36, 2.696, 14.651], [4.732, 2.208, 1.189], [14.346, 5.617, 6.242], [1.671, 3.764, 11.237], [2.112, 0.968, 1.427], [1.908, 13.637, 3.096], [3.106, 6.189, 0.93], [8.56, 1.14, 5.576], [4.677, 0.587, 12.15], [12.169, 14.482, 6.912], [1.055, 12.519, 7.633], [5.359, 13.934, 7.542], [13.057, 3.078, 10.791], [7.24, 7.906, 1.243], [5.294, 6.653, 6.256], [5.53, 12.804, 0.15], [14.413, 8.022, 2.775], [0.884, 9.502, 11.767], [13.443, 11.871, 9.632], [11.751, 8.196, 0.778], [5.59, 10.502, 4.065], [9.153, 14.946, 1.032], [8.838, 6.934, 6.537], [1.107, 6.75, 8.274], [4.363, 1.249, 5.153], [1.233, 2.393, 3.854], [9.664, 10.262, 3.922], [4.629, 8.551, 9.785]], "Te": [[7.515, 1.221, 14.064], [9.401, 14.894, 8.322], [10.736, 11.479, 10.509], [6.519, 12.147, 9.445], [4.804, 3.487, 10.307], [12.903, 0.876, 13.909], [12.691, 7.722, 5.402], [9.356, 8.391, 14.145], [12.058, 5.323, 0.292], [2.996, 3.932, 14.194], [13.235, 14.821, 9.749], [8.934, 3.57, 9.926], [10.522, 2.477, 12.012], [3.626, 11.597, 1.935], [1.066, 1.194, 12.3], [10.812, 13.369, 13.893], [14.358, 4.874, 12.651], [10.797, 8.301, 8.075], [8.426, 12.019, 13.417], [7.449, 9.47, 6.309], [7.01, 6.009, 8.527], [3.158, 6.862, 11.537], [11.423, 11.169, 1.8], [3.201, 14.067, 14.04], [2.18, 8.54, 6.371], [12.594, 2.383, 6.563], [6.417, 9.412, 11.839], [9.414, 7.51, 3.109], [3.798, 3.665, 3.53], [14.078, 8.795, 9.293], [10.509, 3.929, 3.521], [3.138, 4.855, 6.806], [0.638, 2.876, 8.68], [10.943, 14.513, 4.026], [3.5, 12.266, 6.194], [0.481, 10.498, 3.662], [14.926, 14.412, 5.794], [2.751, 10.676, 9.925], [14.911, 12.17, 11.997], [7.361, 13.112, 5.46], [11.141, 1.937, 0.716], [3.269, 14.521, 9.888], [6.853, 4.857, 4.603], [6.428, 5.352, 13.21], [5.754, 0.04, 2.961], [9.573, 8.012, 10.549], [12.979, 9.254, 13.48], [7.572, 11.005, 2.073], [4.799, 7.908, 3.171], [14.771, 4.359, 2.535], [11.899, 11.434, 6.329], [14.672, 13.722, 1.411], [0.758, 7.49, 0.153], [2.682, 10.042, 14.04], [7.08, 5.017, 0.839], [12.162, 5.162, 9.183]]}}, "structure_relaxed_by_dft": {"cubic_cell_side_angstrom": 15.226, "positions_angstrom": {"Sb": [[7.361, 0.769, 9.587], [6.379, 3.252, 6.705], [10.858, 14.528, 11.442], [8.24, 2.764, 3.479], [12.191, 2.051, 3.351], [5.025, 7.734, 13.708], [8.572, 11.707, 7.937], [10.145, 3.591, 7.118], [7.013, 14.36, 11.999], [12.568, 7.476, 11.491], [14.788, 9.998, 6.717], [9.841, 5.607, 12.987], [1.343, 6.644, 3.962], [3.089, 1.721, 8.314], [5.035, 11.848, 13.011], [13.323, 12.709, 4.071], [0.478, 2.994, 14.601], [4.864, 1.873, 1.078], [14.581, 5.407, 5.649], [1.94, 3.881, 11.257], [2.134, 0.893, 1.207], [2.095, 14.208, 3.373], [3.368, 6.338, 0.554], [8.517, 1.463, 6.039], [4.398, 0.635, 12.172], [12.364, 14.698, 7.209], [0.8, 12.353, 8.015], [5.316, 13.939, 7.03], [13.274, 3.211, 10.977], [7.048, 8.257, 1.255], [5.028, 6.976, 6.815], [5.215, 13.61, 0.265], [14.564, 8.355, 2.748], [1.209, 9.465, 12.147], [13.763, 11.932, 10.01], [11.539, 8.173, 0.342], [5.497, 11.073, 3.953], [9.811, 14.013, 0.33], [8.634, 7.138, 6.36], [0.926, 6.15, 8.001], [4.605, 1.514, 5.112], [1.286, 2.605, 3.446], [9.608, 10.75, 3.568], [4.727, 8.788, 9.642]], "Te": [[8.019, 0.635, 14.231], [9.582, 14.42, 8.732], [11.052, 11.743, 11.8], [6.089, 12.29, 9.299], [4.677, 3.083, 10.178], [12.738, 1.77, 14.667], [12.836, 7.503, 4.894], [9.21, 8.277, 13.956], [11.429, 5.312, 0.01], [3.265, 3.947, 14.202], [13.412, 14.804, 10.209], [8.914, 3.025, 10.155], [10.817, 2.556, 12.442], [3.458, 12.113, 1.969], [1.077, 1.393, 12.286], [12.366, 14.272, 14.156], [14.632, 5.037, 12.786], [11.181, 8.605, 7.665], [9.221, 11.66, 14.078], [7.034, 9.46, 6.363], [7.133, 6.151, 8.63], [3.559, 6.899, 11.42], [11.844, 11.368, 1.952], [2.954, 13.801, 13.769], [2.013, 8.453, 6.589], [12.612, 2.314, 7.342], [6.716, 9.751, 11.365], [9.273, 7.941, 3.029], [3.946, 3.699, 3.182], [14.596, 8.67, 9.92], [10.66, 4.308, 4.286], [3.11, 4.781, 6.728], [0.579, 2.942, 8.808], [11.122, 14.93, 4.486], [3.507, 11.99, 6.056], [0.364, 10.769, 4.073], [15.099, 14.51, 6.315], [2.786, 10.776, 10.182], [0.143, 12.144, 12.333], [7.654, 13.123, 5.609], [10.095, 1.976, 1.455], [3.147, 14.594, 9.955], [6.573, 5.484, 4.824], [7.141, 4.781, 13.648], [6.246, 0.282, 3.126], [10.176, 8.513, 10.204], [13.241, 9.399, 13.749], [7.626, 11.516, 1.63], [4.752, 8.395, 3.137], [0.021, 4.674, 2.042], [11.771, 11.373, 6.876], [14.835, 14.043, 2.016], [0.926, 7.545, 15.179], [3.389, 9.958, 14.348], [7.035, 5.305, 1.103], [12.39, 5.303, 9.373]]}}, "structure_as_vasp_had_left_it": {"cubic_cell_side_angstrom": 15.163, "positions_angstrom": {"Sb": [[7.035, 1.287, 9.756], [6.456, 2.998, 6.553], [10.614, 14.33, 11.262], [8.245, 2.244, 2.873], [12.707, 1.79, 3.712], [4.789, 7.749, 13.824], [8.974, 12.026, 8.021], [10.199, 3.628, 6.391], [7.191, 14.645, 12.177], [12.131, 7.16, 11.514], [14.888, 10.079, 6.763], [10.081, 5.681, 13.302], [1.286, 6.536, 4.119], [3.237, 1.761, 8.339], [4.745, 11.699, 12.776], [13.44, 12.626, 3.982], [0.308, 2.917, 14.583], [4.772, 2.184, 1.012], [14.483, 5.547, 5.993], [1.735, 3.919, 11.157], [2.108, 0.967, 1.176], [2.074, 14.031, 3.145], [3.273, 6.288, 0.877], [8.601, 1.334, 5.589], [4.406, 0.781, 12.32], [12.279, 14.543, 7.136], [1.051, 12.589, 7.878], [5.426, 13.956, 7.496], [13.183, 3.094, 10.779], [7.116, 8.138, 1.279], [5.123, 6.815, 6.457], [5.5, 13.121, 0.119], [14.592, 8.349, 2.849], [0.94, 9.497, 11.953], [13.43, 11.742, 9.82], [11.874, 8.132, 0.63], [5.734, 10.774, 4.219], [9.327, 15.156, 0.961], [8.722, 6.99, 6.387], [1.089, 6.344, 8.185], [4.539, 1.407, 5.054], [1.165, 2.437, 3.595], [9.784, 10.401, 3.895], [4.683, 8.725, 9.756]], "Te": [[7.742, 1.446, 14.224], [9.477, 14.826, 8.49], [10.635, 11.493, 10.776], [6.47, 12.239, 9.541], [4.718, 3.256, 10.227], [13.093, 0.995, 13.992], [12.882, 7.789, 5.335], [9.489, 8.318, 14.187], [12.018, 5.319, 0.133], [3.052, 4.086, 14.191], [13.213, 14.747, 10.058], [8.899, 3.389, 10.047], [10.692, 2.426, 12.066], [3.683, 11.942, 2.04], [1.113, 1.374, 12.288], [11.081, 13.434, 14.177], [14.488, 4.974, 12.638], [10.868, 8.308, 7.858], [8.658, 12.124, 13.858], [7.219, 9.41, 6.433], [7.021, 6.082, 8.555], [3.333, 6.898, 11.492], [11.788, 11.137, 2.068], [3.069, 13.939, 13.96], [2.172, 8.498, 6.675], [12.66, 2.328, 6.791], [6.517, 9.404, 11.861], [9.337, 7.642, 3.099], [3.777, 3.654, 3.37], [14.052, 8.721, 9.669], [10.88, 4.005, 3.634], [3.08, 4.767, 6.808], [0.609, 2.747, 8.695], [11.142, 14.639, 4.228], [3.45, 12.253, 6.348], [0.662, 10.702, 4.048], [15.058, 14.538, 6.096], [2.744, 10.766, 10.122], [14.985, 12.142, 12.155], [7.408, 13.138, 5.565], [11.448, 1.927, 0.854], [3.242, 14.604, 10.062], [6.627, 5.14, 4.636], [6.721, 5.475, 13.277], [6.039, 0.239, 2.881], [9.642, 8.016, 10.346], [13.072, 9.231, 13.491], [7.664, 11.294, 2.129], [4.864, 8.138, 3.142], [15.079, 4.568, 2.29], [11.973, 11.501, 6.681], [14.795, 13.874, 1.73], [0.942, 7.741, 0.295], [2.907, 10.082, 14.201], [6.93, 5.271, 0.849], [12.164, 5.188, 9.235]]}}, "notes_on_the_results": {"why_null": "Values of tauc_gap_ev that aren't known to be sound are left out. Values of youngs_modulus_gpa, bulk_modulus_gpa and shear_modulus_gpa that aren't known to be sound are left out."}, "run_times": ["melt and quench on a learned NEP in LAMMPS, and an anneal on PET-MAD-S 1.6, 6 runs (100 atoms): 872 to 1,255 s each on 4 vCPUs (AMD EPYC, Intel Xeon).", "r²SCAN+rVV10 relaxation in our DFT code, 6 runs (100 atoms): 90 to 499 s each on 8 vCPUs (AMD EPYC, Intel Xeon).", "r²SCAN optical spectrum and HSE06 levels in our DFT code, 6 runs (100 atoms): 136 to 537 s each on 16 vCPUs (AMD EPYC, Intel Xeon)."]}